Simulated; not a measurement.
{"formula": "Zr2Be2Tl", "space_group": "Cmmm", "property": "Bader charges", "method": {"name": "r²SCAN, with Bader's analysis of the density", "program": "our DFT code", "known_error": "In our tests on over 100 crystals, our DFT code's and VASP's mean charges of an element differed by 0.01 e in the median, and by about 0.3 e at most, in perchlorates, where our DFT code's match a calculation with all the electrons."}, "notes": ["A Bader charge is not an oxidation state: in a salt it's usually smaller, and in an alloy it also counts how the atoms share the space.", "Our own script averages the atoms' charges, and gives any maximum of the density on a bond between two like atoms of a non-metal or metalloid to those atoms.", "Electrons between the atoms, as in an electride, count as an atom's unless the density has a maximum there.", "The values leave out spin–orbit coupling."], "caution": "Some of these results are doubtful; see the notes after them.", "structure": {"cell": {"a": 3.589, "b": 12.54, "c": 3.784}, "sites": [["Zr", "4i", 0, 0.1444, 0], ["Be", "4j", 0, 0.2947, 0.5], ["Tl", "2c", 0.5, 0, 0.5]], "relaxed_in": "r²SCAN", "starting_structure": "a calculated one from the Alexandria database"}, "values": {"mean_charges_e": {"Zr": 1.24, "Be": null, "Tl": -1.45}, "mean_basin_volumes_Å3": {"Zr": 16.4, "Be": 8.1, "Tl": 29.8}, "electrons_outside_the_atoms_per_formula_unit": null}, "ground_state": {"method": "r²SCAN", "program": "our DFT code", "energy_above_hull_meV_per_atom": 0, "magnetic_order": "none"}, "notes_on_the_results": {"notes": ["The density has maxima away from the nuclei, whose 1.52 electrons per formula unit belong to no atom.", "Some are so faint that a small change of the density could remove them. Be has +0.24 e with them and about −0.52 without, so its charge is not settled.", "The basins leave out 7% of the cell, where the density is under 0.001 electrons per bohr³ or belongs to no atom."]}, "run_times": {"this_property": ["Our DFT code, r²SCAN single point with Bader charges (5 atoms, 1,080 k-points): 37 s on 4 vCPUs (Intel Xeon)."]}}